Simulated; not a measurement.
{"formula": "Sc5Ge3S", "space_group": "P6_3/mcm", "property": "electron–phonon coupling and superconductivity", "method": {"name": "Harmonic phonons and their coupling to the electrons by linear response in r²SCAN, without spin–orbit coupling, and then the isotropic Eliashberg equations, with an assumed μ* of 0.13, the conventional value (arXiv:cond-mat/9604124), which we take at the phonons' root mean square energy", "program": "dft", "known_error": "In our tests on 39 superconductors it gave 0.3 to 5.5 times the measured transition temperature, and typically 1.3 times, on 20 its λ was typically 1.5 times the value inferred from experiment, and a few metals that hardly superconduct, or don't, got transitions of up to 12 K."}, "notes": ["The mesh of phonons stands for a supercell 12 Å wide. The electrons' smearing of 0.4 eV, with which the phonons were calculated, can hide a weak charge-density wave. For the sums over the Fermi surface, the phonons and their coupling were interpolated onto a much denser mesh.", "A transition temperature of zero means that none was found down to 0.1 K."], "structure": {"cell": {"a": 8.064, "c": 6.116}, "sites": [["Sc", "4d", "1/3", "2/3", 0], ["Sc", "6g", 0.2513, 0, 0.25], ["Ge", "6g", 0.6005, 0, 0.25], ["S", "2b", 0, 0, 0]], "relaxed_in": "r²SCAN", "starting_structure": "a guess, made by putting other elements into another crystal's structure, and relaxing or resizing it with learned potentials"}, "values": {"electron_phonon_coupling_lambda": 0.25, "lambda_by_the_element_that_moves": {"Sc": 0.15, "Ge": 0.08, "S": 0.01}, "three_lowest_branches_share_of_lambda_percent": 8, "most_strongly_coupled_share_of_the_zone_that_gives_half_of_lambda_percent": 42, "superconducting_temperature_K": 0.0, "superconducting_temperature_at_other_mu_star_K": {"0.10": 0, "0.16": 0}, "superconducting_temperature_anisotropic_K": 0.0, "sommerfeld_coefficient_with_phonon_enhancement_mJ_per_K2_per_mol_of_formula_units": 16, "states_of_both_spins_at_fermi_level_per_eV_per_atom": 0.6, "plasma_energy_eV": 1.7, "root_mean_square_fermi_speed_1e6_m_per_s": 0.19, "coupling_weighted_logarithmic_mean_phonon_energy_meV": 20, "coupling_weighted_root_mean_square_phonon_energy_meV": 24, "lambda_times_mean_square_phonon_energy_meV2": 140, "phonon_energy_below_which_half_of_lambda_lies_meV": 22, "highest_phonon_energy_meV": 51}, "ground_state": {"method": "r²SCAN", "program": "dft", "energy_above_hull_meV_per_atom": 0, "magnetic_order": "none"}, "notes_on_the_results": {"notes": ["With an eighth of the points on the mesh for the Fermi surface, λ comes out within 1%. The full mesh's density of states is within 3% of the converged one. The phonons' own mesh wasn't refined."]}, "run_times": {"this_property": ["r²SCAN single point, 2 runs (18 atoms): 8 s (36 k-points) and 23 s (288 k-points) on 4 vCPUs (AMD EPYC).", "r²SCAN relaxation (18 atoms, 150 k-points, 3 steps): 11 s on 16 vCPUs (AMD EPYC).", "r²SCAN DFPT electron–phonon coupling with its ground state, Boltzmann resistivity and Eliashberg equations (18 atoms, 6×6×6 k-mesh, 2×2×2 q-mesh, 14×14×14 fine k- and q-mesh): 20 min on 60 vCPUs (Intel Xeon).", "Together these used 20 vCPU-hours."]}}